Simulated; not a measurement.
{"formula": "MgCuIn2", "space_group": "P4mm", "property": "orbital make-up of the electronic states", "method": {"name": "r²SCAN, with Löwdin's projections of the states", "program": "our DFT code", "known_error": "In our tests on 61 crystals, our DFT code and VASP agreed within 0.05 eV on a centre and 1 point on a share nine times in ten, but another choice of orbitals often changes a share by 10 to 60% of itself, and typically moves a centre by 0.1 eV, or by 0.3 for an early metal's d and 0.7 for a metal's p."}, "notes": ["Our DFT code projects the states on free atoms' orbitals, made orthogonal by Löwdin's method, and our own script averages over energy, so counts and shares are approximate.", "A shell's centre is the mean energy of the middle 80% of its filled states, over all its element's atoms, and its marks are the means around their 10% and 90% points. Its count includes its share of the bonds, so a formally empty shell has one too.", "Energies are from the Fermi level, and states are counted down to −12 eV, or −17 for In 5s and In 5p. A shell may have gaps between its marks, so its centre is a mean and needn't be a level. Weight in a distant band can pull a mark far out, and the centre too.", "Densities of states are of both spins, and are converged to about 5%, except beside narrow peaks and in dips. Those at the Fermi level are averaged over about 0.1 eV, so beside a steep edge they take in its tail.", "The rest of the states lies in shells that aren't named, such as most elements' outer s, or in no orbital, as between the atoms. Most metals' empty p shells aren't projected on, so their neighbours' counts and shares take in part of that weight.", "These states are calculated without spin–orbit coupling, which would split In 5p."], "caution": "The crystal's structure or ground state is in some doubt; see the notes after the results.", "structure": {"cell": {"a": 3.111, "c": 8.393}, "sites": [["Mg", "1a", 0, 0, 0], ["Cu", "1b", 0.5, 0.5, 0.1923], ["In", "1a", 0, 0, 0.3976], ["In", "1b", 0.5, 0.5, 0.7159]], "relaxed_in": "r²SCAN", "starting_structure": "a calculated one from the Alexandria database"}, "values": {"filled_shells": {"Cu 3d": {"electrons_per_atom": 9.8, "centre_eV": -3.29, "lower_mark_eV": -4.0, "upper_mark_eV": -2.6}, "In 5s": {"electrons_per_atom": 1.3, "centre_eV": -5.13, "lower_mark_eV": -8.8, "upper_mark_eV": -1.0}, "In 5p": {"electrons_per_atom": 2.2, "centre_eV": -3.51, "lower_mark_eV": -7.7, "upper_mark_eV": -0.6}}, "states_at_the_fermi_level_per_eV_per_atom": 0.41, "mean_states_per_eV_per_atom_in_ranges_from_the_fermi_level": {"−1.5 to 0 eV": 0.38, "−0.3 to 0 eV": 0.39, "0 to 0.3 eV": 0.41, "0 to 1.5 eV": 0.35}, "shares_at_the_fermi_level_percent": {"In 5p": 50, "In 5s": 17, "Cu 3d": 5, "the rest": 28}, "states_at_the_fermi_level_per_eV_per_atom_of_its_element": {"Cu 3d": 0.075, "In 5s": 0.14, "In 5p": 0.42}}, "ground_state": {"method": "r²SCAN", "program": "our DFT code", "energy_above_hull_meV_per_atom": 116, "magnetic_order": "none"}, "notes_on_the_results": {"notes": ["Within 1.5 eV of the Fermi level the density of states, per eV and atom and averaged over about 0.1 eV, is highest (0.42) at −1.40 eV. Within 1.5 eV of the Fermi level it is lowest (0.32) at +1.00 eV.", "The remaining notes are on the crystal's structure and ground state.", "Another structure of this formula, one built by analogy in space group Cmcm, lies 95 meV per atom below the crystal."]}, "run_times": {"this_property": ["Our DFT code, r²SCAN single point with density of states (4 atoms, 605 k-points, 3,528-point k-mesh for the density of states): 61 s on 4 vCPUs (Intel Xeon)."]}}